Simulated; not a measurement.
{"formula": "Mg8Pt6Sb", "space_group": "R-3", "property": "Bader charges", "method": {"name": "r²SCAN, with Bader's analysis of the density", "program": "our DFT code", "known_error": "In our tests on over 100 crystals, our DFT code's and VASP's mean charges of an element differed by 0.01 e in the median, and by about 0.3 e at most, in perchlorates, where our DFT code's match a calculation with all the electrons."}, "notes": ["A Bader charge is not an oxidation state: in a salt it's usually smaller, and in an alloy it also counts how the atoms share the space.", "Our own script averages the atoms' charges, and gives any maximum of the density on a bond between two like atoms of a non-metal or metalloid to those atoms.", "Electrons between the atoms, as in an electride, count as an atom's unless the density has a maximum there.", "The values leave out spin–orbit coupling."], "values": {"mean_charges_e": {"Mg": 1.58, "Pt": -2.17, "Sb": 0.4}, "mean_basin_volumes_Å3": {"Mg": 6.3, "Pt": 34.5, "Sb": 21.9}}, "structure": {"cell": {"a": 7.697, "c": 16.35}, "sites": [["Mg", "6c", 0, 0, 0.3337], ["Mg", "18f", -0.0001, 0.3373, 0.8826], ["Pt", "18f", 0.0006, 0.6645, 0.9484], ["Sb", "3a", 0, 0, 0]], "relaxed_in": "r²SCAN", "starting_structure": "a calculated one from the Alexandria database"}, "ground_state": {"method": "r²SCAN", "program": "our DFT code", "energy_above_hull_meV_per_atom": 109, "magnetic_order": "none"}, "run_times": {"this_property": ["Our DFT code, r²SCAN single point with Bader charges (15 atoms, 324 k-points): 12 s on 16 vCPUs (Intel Xeon)."]}}